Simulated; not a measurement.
{"formula": "Cs2CdBr4", "space_group": "Pnma", "property": "relaxed structure and formation energy", "method": {"name": "r²SCAN+rVV10", "program": "dft"}, "notes": ["The hull is built from a list of measured and predicted phases of these elements, in the same method. Most of those were relaxed by a learned potential and then loosely by DFT, which in a few left the potential's cell as it was.", "A label such as Cs1 counts that element's sites, in the structure's order.", "The formation energy is relative to bcc Cs, hcp Cd and solid Br₂.", "A real form can lie above another if it is made at high pressure or temperature. DFT can also misrank two forms, as r²SCAN puts rutile above anatase, and hcp Co above bcc.", "The gap of a halide in r²SCAN+rVV10 is typically 25 to 35% too narrow, by our tests."], "values": {"formation_energy_eV_per_atom": -1.635, "energy_above_hull_meV_per_atom": 23, "cohesive_energy_eV_per_atom": 2.89, "band_gap_eV": 3.84, "gap_is_direct": true, "least_direct_gap_eV": 3.84, "density_g_per_cm3": 4.21, "volume_Å3_per_atom": 39.29, "magnetic_order": "none", "dimensions_of_bonding": 3, "is_polar": false, "nearest_neighbours_Å": {"Cd–Br": 2.58, "Cs–Br": 3.6}, "neighbours": {"Cs1": "9 Br at 3.60 to 4.05 Å", "Cs2": "8 Br at 3.62 to 3.99 Å [3 more Br at 4.60 to 4.64 Å]", "Cd": "4 Br (3 at 2.58 and 1 at 2.60 Å) [CdBr₄ tetrahedron, angles 103 to 119°]", "Br1": "1 Cd at 2.58 Å and 4 Cs (1 at 3.62, 1 at 3.67 and 2 at 4.05 Å)", "Br2": "1 Cd at 2.60 Å and 5 Cs at 3.60 to 3.99 Å", "Br3": "1 Cd at 2.58 Å and 4 Cs at 3.61 to 3.83 Å"}, "lowest_mixture_of_other_formulas": [{"formula": "CsCdBr3", "space_group": "P6_3/mmc", "share_of_atoms": 0.714, "formation_energy_eV_per_atom": -1.498, "structure_is_from": "the Materials Project"}, {"formula": "CsBr", "space_group": "Pm-3m", "share_of_atoms": 0.286, "formation_energy_eV_per_atom": -2.06, "structure_is_from": "the Materials Project"}], "energy_above_that_mixture_meV_per_atom": 23}, "measured": ["Measured at an unlisted temperature: a = 10.235 Å, b = 7.946 Å and c = 13.977 Å (Altermatt et al., Materials Research Bulletin 14, 1391, 1979; COD 1523975). The relaxed volume is 3.2% smaller. In the measured cell, the relaxed fractional coordinates put every atom within 0.15 Å of its measured place.", "Measured: volume 40.60 Å³/atom (diffraction)."], "structure": {"cell": {"a": 10.259, "b": 7.8, "c": 13.747}, "sites": [["Cs", "4c", 0.021, 0.25, 0.1688], ["Cs", "4c", 0.3808, 0.25, 0.9138], ["Cd", "4c", 0.2778, 0.25, 0.5768], ["Br", "4c", 0.0279, 0.25, 0.9022], ["Br", "4c", 0.1809, 0.25, 0.4017], ["Br", "8d", 0.1711, 0.5159, 0.6557]], "relaxed_in": "r²SCAN+rVV10", "before_relaxation": {"source": "a measured one from the Crystallography Open Database", "space_group": "Pnma", "cell": {"a": 10.235, "b": 7.946, "c": 13.977}, "sites": [["Cs", "4c", 0.017, 0.25, 0.1762], ["Cs", "4c", 0.3764, 0.25, 0.904], ["Cd", "4c", 0.2775, 0.25, 0.5764], ["Br", "4c", 0.0243, 0.25, 0.9119], ["Br", "4c", 0.1796, 0.25, 0.4074], ["Br", "8d", 0.1791, 0.5094, 0.6574]]}}, "notes_on_the_results": {"notes": ["DFT reaches this structure both by itself and after a learned potential has taken the relaxation's first steps. No distortion of lower symmetry was looked for, except any that an order of spins or orbitals brings, so the crystal may be unstable against one.", "Another structure of this formula, one built by analogy with a form of Cs₂CdCl₄, in space group I4/mmm, lies 17 meV per atom below the crystal. That structure has a formation energy of −1.652 eV per atom and 38.6 Å³ per atom, and is listed with 7 atoms in its primitive cell. On its own mesh of k-points, that structure's gap is 3.1 eV in r²SCAN+rVV10.", "No moments survive from a start with parallel spins.", "The band gap is direct, at Γ."], "on_the_method": {"known_error": "On compounds with a large volume per atom in our tests, it missed measured formation enthalpies by 0.06 eV per atom and volumes by 1.7% on average. Its competing phases and elements may have used any of our builds. Put on one zero, their energies agreed within 0.13 meV per atom in nine of ten, but about one magnetic run in fifty ended in another state."}}, "run_times": {"relaxation_and_ground_state": ["r²SCAN+rVV10 single point, 2 runs (28 atoms, 12 k-points, spin-polarised): 14 to 21 s each on 16 vCPUs (AMD EPYC).", "r²SCAN+rVV10 relaxation, 3 runs (28 atoms): from 13 s (8 k-points, 4 steps) to 24 s (12 k-points, 6 steps) on 16 vCPUs (AMD EPYC), summing to 54 s.", "r²SCAN+rVV10 single point with band energies, 2 runs (28 atoms, 12 k-points): 13 s (bands at 4 k-points) and 24 s (bands at 28 k-points) on 16 vCPUs (AMD EPYC).", "Together these used 34 vCPU-minutes."]}}